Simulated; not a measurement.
{"formula": "Hg3TaSe2F6", "space_group": "C2/m", "property": "relaxed structure and formation energy", "method": {"name": "r²SCAN+rVV10", "program": "dft", "known_error": "On layered crystals in our tests, it missed measured formation enthalpies by 0.08 eV per atom and volumes by 1.9% on average; but in 131 F-rich crystals, r²SCAN+rVV10, mostly without a U, made every volume smaller than the measured one, by 6% on average. Its competing phases and elements may have used any of our builds. Put on one zero, their energies agreed within 0.13 meV per atom in nine of ten, but about one magnetic run in fifty ended in another state."}, "notes": ["The values with spin–orbit coupling rest on a further run, with no atom moved and the spins started along c. All the others leave it out.", "The hull is built from a list of measured and predicted phases of these elements, in the same method. Most of those were relaxed by a learned potential and then loosely by DFT, which in a few left the potential's cell as it was.", "In our tests the cohesive energies of 22 transition metals missed by 0.4 eV per atom on average, and a compound carries its elements' errors in proportion.", "A label such as Hg1 counts that element's sites, in the structure's order.", "Our list of phases has no other structure of this formula, so none was compared.", "Its gap is called direct or indirect in the zone of the magnetic cell, which is twice as large as the crystal's primitive cell and folds its bands.", "r²SCAN+rVV10 can choose the wrong magnetic order, or give one to a crystal that really has none."], "caution": "Some of these results are doubtful; see the notes after them.", "structure": {"cell": {"a": 14.685, "b": 7.229, "c": 4.669, "beta": 102.79}, "sites": [["Hg", "2a", 0, 0, 0], ["Hg", "4f", 0.25, 0.25, 0.5], ["Ta", "2d", 0, 0.5, 0.5], ["Se", "4i", 0.1966, 0, 0.1366], ["F", "4i", 0.4168, 0, 0.7607], ["F", "8j", 0.0758, 0.3106, 0.7171]], "relaxed_in": "r²SCAN+rVV10", "before_relaxation": {"source": "a calculated one from the Alexandria database", "space_group": "C2/m", "cell": {"a": 15.29, "b": 7.517, "c": 5.102, "beta": 104.68}, "sites": [["Hg", "2a", 0, 0, 0], ["Hg", "4f", 0.25, 0.25, 0.5], ["Ta", "2d", 0, 0.5, 0.5], ["Se", "4i", 0.1878, 0, 0.1707], ["F", "4i", 0.4133, 0, 0.7172], ["F", "8j", 0.0702, 0.3168, 0.7228]]}}, "values": {"formation_energy_eV_per_atom": -2.055, "energy_above_hull_meV_per_atom": 17, "cohesive_energy_eV_per_atom": 3.83, "band_gap_eV": 0.14, "gap_is_direct": false, "least_direct_gap_eV": 0.49, "density_g_per_cm3": 7.25, "volume_Å3_per_atom": 20.14, "magnetic_order": "antiferromagnetic", "kind_of_order_is_decided_in_this_method": true, "net_moment_μB_per_formula_unit": 0.0, "formation_energy_with_spin_orbit_eV_per_atom": -2.049, "band_gap_with_spin_orbit_eV": 0.14, "dimensions_of_bonding": 2, "is_polar": false, "nearest_neighbours_Å": {"Ta–F": 1.91, "Hg–Se": 2.48}, "neighbours": {"Hg1": "2 Se at 2.82 Å (180° apart)", "Hg2": "2 Se at 2.48 Å (180° apart) [2 more Se at 3.71 Å]", "Ta": "6 F at 1.91 Å [TaF₆ octahedron]", "Se": "3 Hg (2 at 2.48 and 1 at 2.82 Å, the nearest two 93° apart)", "F1": "1 Ta at 1.91 Å", "F2": "1 Ta at 1.91 Å"}, "shortest_distances_of_other_pairs_Å": {"Hg–F": 2.95, "Hg–Hg": 3.61}, "lowest_mixture_of_other_formulas": [{"formula": "Hg2TaF7", "space_group": "P-1", "share_of_atoms": 0.417, "formation_energy_eV_per_atom": -2.679, "structure_is_by_analogy": true}, {"formula": "HgSe", "space_group": "P3_221", "share_of_atoms": 0.333, "formation_energy_eV_per_atom": -0.254, "structure_is_from": "the Materials Project"}, {"formula": "TaF5", "space_group": "C2/m", "share_of_atoms": 0.25, "formation_energy_eV_per_atom": -3.488, "structure_is_from": "the Materials Project"}], "energy_above_that_mixture_meV_per_atom": 17}, "notes_on_the_results": {"notes": ["DFT reaches this structure both by itself and after a learned potential has taken the relaxation's first steps. No distortion of lower symmetry was looked for, except any that an order of spins or orbitals brings, so the crystal may be unstable against one.", "The strongest bonds, judged by their lengths, form layers and separate TaF₆ groups, and the shortest contact between those is F–F at 2.78 Å. That joins two of one kind of part, and not parts of different kinds.", "The formation energy is relative to solid Hg, bcc Ta, trigonal Se and F₂ molecules.", "The HgSe in the mixture lies 24 meV per atom below its usual form, which is in space group F-43m (COD 9000047).", "In its magnetic order, a distortion strains the crystal by up to 0.3% and shifts atoms by up to 0.01 Å, which is averaged out in the structure that is given.", "Spin–orbit coupling changes the gap by at most a third, and on average narrows the direct gaps by under a third of the least one, so the bands are taken not to be inverted by it. Its band edges weren't searched for again with spin–orbit coupling, so its gap with that may be too wide.", "In r²SCAN+rVV10, a gap as narrow as this crystal's is often half the real one, or less."]}, "run_times": {"relaxation_and_ground_state": ["The learned potential PET-MAD, first guess at the structure, which DFT may not use (12 atoms): 17 s on 4 vCPUs (AMD EPYC).", "r²SCAN+rVV10 single point, 8 runs (12 atoms): from 11 s (75 k-points, light settings) to 34 s (45 k-points, spin-polarised) on 4 vCPUs (Intel Xeon), summing to 2.7 min.", "r²SCAN+rVV10 single point, 19 runs (spin-polarised, light settings): from 5 s (12 atoms, 75 k-points) to 25 s (24 atoms, 36 k-points) on 16 vCPUs, summing to 4.3 min.", "r²SCAN+rVV10 relaxation, 13 runs: from 17 s (12 atoms, 60 k-points, spin-polarised, 2 steps) to 3.7 min (24 atoms, 192 k-points, spin-polarised, 6 steps) on 16 vCPUs (Intel Xeon), summing to 13 min.", "r²SCAN+rVV10 single point with band energies, 4 runs (24 atoms, spin-polarised): from 12 s (3×3×3 k-mesh, bands at 13 k-points) to 3.1 min (192 k-points, bands at 197 k-points) on 16 vCPUs, summing to 7.0 min.", "r²SCAN+rVV10+SOC single point with band energies (24 atoms, 3×3×3 k-mesh, bands at 13 k-points): 41 s on 16 vCPUs (Intel Xeon).", "Together these used 6.9 vCPU-hours."]}}